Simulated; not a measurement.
{"formula": "SrBeAsF", "space_group": "P4/nmm", "property": "spin–orbit splittings at the band edges", "method": {"name": "r²SCAN with spin–orbit coupling", "program": "dft", "known_error": "In our tests on 11 semiconductors with no atom heavier than tellurium, r²SCAN's split-off energies were typically 5% under the measured ones (in Carrier and Wei, arXiv:cond-mat/0403409), while its gaps are usually too narrow, and its spin splittings have had only one test against measurement (Sakano et al., arXiv:1205.3005)."}, "notes": ["The bands, and so the gap, were made self-consistent with spin–orbit coupling, with no atom moved.", "The crystal has an inversion, which with time reversal keeps every level twofold, so no band's spins are split.", "The remaining notes are on the crystal's structure and ground state.", "The gap in r²SCAN is typically 20 to 30% too narrow, by our tests."], "structure": {"origin_choice": 2, "cell": {"a": 3.919, "c": 9.031}, "sites": [["Sr", "2c", 0.25, 0.25, 0.3371], ["Be", "2a", 0.75, 0.25, 0], ["As", "2c", 0.25, 0.25, 0.8551], ["F", "2b", 0.75, 0.25, 0.5]], "relaxed_in": "r²SCAN", "starting_structure": "a calculated one, made by putting other elements into a structure from the Materials Project or the Crystallography Open Database and relaxing it with the learned potential PET-OMat"}, "values": {"r²SCAN_gap_without_the_coupling_eV": 1.57, "r²SCAN_gap_with_the_coupling_eV": 1.47, "valence_top_at": "Γ", "conduction_bottom_at": "Γ", "valence_spin_splitting_meV": 0, "valence_spin_splitting_coefficient_α_eV_Å": 0, "conduction_spin_splitting_meV": 0, "conduction_spin_splitting_coefficient_α_eV_Å": 0}, "ground_state": {"method": "r²SCAN", "program": "dft", "energy_above_hull_meV_per_atom": 0, "magnetic_order": "none"}, "notes_on_the_results": {"notes": ["Without the coupling, neither edge is a threefold level that lies clear of the other bands, so no split-off energy is given."]}, "run_times": {"this_property": ["r²SCAN+SOC single point with band energies (8 atoms, 64 k-points, with a search for the band edges over many further k-points): 8 s on 16 vCPUs (AMD EPYC)."]}}